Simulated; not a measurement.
{"formula": "CoPd4Al5", "space_group": "P4/mmm", "property": "magnetic ground state among collinear orders", "method": {"name": "r²SCAN", "program": "dft", "known_error": "On metals of V to Ni other than oxides and halides in our tests, it told rightly whether a magnet has a net moment or is an antiferromagnet in 82 of 96, made strong magnets' net moments 14% too large on average, and gave moments to 13 of 22 that have no magnetic order. Its competing phases and elements may have used any of our builds. Put on one zero, their energies agreed within 0.13 meV per atom in nine of ten, but about one magnetic run in fifty ended in another state."}, "notes": ["The moments are spins alone, and a site's is that within a sphere whose radius is about 0.4 of its atom's shortest bond.", "The polarisation is averaged over about 0.1 eV.", "Moments that are too large can reverse the polarisation's sign, as they do in iron.", "r²SCAN puts the magnetic metals Cr, Fe and Co too low in energy beside many of their compounds, so one that has been made can seem unstable, most of all where that element is among its competing phases.", "In our tests r²SCAN made most magnetic metals' net moments too large, a few by over half. A weak moment can be several times too large, and even a large one may not be real."], "caution": "Some of these results are doubtful; see the notes after them.", "values": {"magnetic_order": "ferromagnetic", "kind_of_order_is_decided_in_this_method": true, "net_moment_μB_per_formula_unit": 0.91, "magnetisation_T": 0.077, "site_moments_μB": {"Co": 1.01}, "spin_polarisation_at_fermi_level_percent": 3, "list_of_orders": [{"order": "parallel spins", "energy_meV_per_magnetic_atom": 0}, {"order": "spins opposed in none of the Co–Co pairs at 3.00 Å, none at 4.24 Å and all at 15.20 Å", "energy_meV_per_magnetic_atom": 9.1}, {"order": "spins opposed in 1/4 of the Co–Co pairs at 3.00 Å, half at 4.24 Å and none at 15.20 Å", "energy_meV_per_magnetic_atom": 37}, {"order": "spins opposed in half of the Co–Co pairs at 3.00 Å, half at 4.24 Å and none at 15.20 Å", "energy_meV_per_magnetic_atom": 61}, {"order": "spins opposed in all of the Co–Co pairs at 3.00 Å, none at 4.24 Å and all at 15.20 Å", "energy_meV_per_magnetic_atom": 148}]}, "structure": {"cell": {"a": 3, "c": 15.202}, "sites": [["Co", "1a", 0, 0, 0], ["Pd", "2g", 0, 0, 0.1925], ["Pd", "2g", 0, 0, 0.3956], ["Al", "1d", 0.5, 0.5, 0.5], ["Al", "2h", 0.5, 0.5, 0.0879], ["Al", "2h", 0.5, 0.5, 0.2946]], "relaxed_in": "r²SCAN", "starting_structure": "a calculated one from the Alexandria database"}, "ground_state": {"method": "r²SCAN", "program": "dft", "energy_above_hull_meV_per_atom": 38}, "notes_on_the_results": {"notes": ["By their coarse meshes of k-points, the list's energies can be several meV off.", "This is the lowest state found from nine collinear starts. The list's distances and energies, per Co, are from rougher runs with fewer k-points, on the structure relaxed from parallel spins. With the full k-points, and relaxed only where that promised a gain, the best other state lies 5.9 meV per Co higher. The list leaves out further states, from +61 up."]}}